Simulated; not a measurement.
{"formula": "K2ZnTe2", "space_group": "Ibam", "property": "electric field gradients and quadrupole couplings", "method": {"name": "r²SCAN+rVV10", "program": "dft", "known_error": "In our tests on 74 crystals, 83 quadrupole couplings of various elements lay typically 10% from the measured ones, and within 25% four times in five, though small ones can be far off."}, "notes": ["The gradients are for atoms at rest. Vzz is the tensor's principal value of largest size. A coupling is the size of eQVzz/h, for the isotope's tabulated quadrupole moment Q (Stone, IAEA, INDC(NDS)-0833, 2021).", "Spin–orbit coupling is left out, which can move the gradients at and beside Te. In our tests it moved some heavy elements' by next to nothing, and Bi's in Bi₂Se₃ by over half.", "The remaining notes are on the crystal's structure and ground state.", "The gap in r²SCAN+rVV10 is typically 20 to 30% too narrow, by our tests.", "With spin–orbit coupling a gap in r²SCAN+rVV10 is usually too narrow, so it needn't be nearer the real one than the gap without."], "caution": "Some of these results are doubtful; see the notes after them.", "values": {"sites": {"K": {"Vzz_1e21_V_per_m2": 0.81, "asymmetry": 0.95, "isotope": "39K", "quadrupole_coupling_size_MHz": 1.17, "highest_NQR_line_MHz": 0.67}, "Zn": {"Vzz_1e21_V_per_m2": 0.47, "asymmetry": 0.2, "Vzz_axis": "along a", "isotope": "67Zn", "quadrupole_coupling_size_MHz": 1.4, "highest_NQR_line_MHz": 0.416}, "Te": {"Vzz_1e21_V_per_m2": -22.3, "asymmetry": 0.1}}}, "structure": {"cell": {"a": 7.217, "b": 13.979, "c": 6.883}, "sites": [["K", "8j", 0.1841, 0.359, 0], ["Zn", "4a", 0, 0, 0.25], ["Te", "8j", 0.1959, 0.1076, 0]], "relaxed_in": "r²SCAN+rVV10", "starting_structure": "a calculated one from the Materials Project"}, "ground_state": {"method": "r²SCAN+rVV10", "program": "dft", "energy_above_hull_meV_per_atom": 0, "magnetic_order": "none"}, "notes_on_the_results": {"notes": ["Where the asymmetry is near 1, Vzz's sign and axis say little."]}, "run_times": {"this_property": ["r²SCAN+rVV10 single point with electric field gradients (10 atoms, 135 k-points): 27 s on 4 vCPUs (AMD EPYC)."]}}